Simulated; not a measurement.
{"formula": "V2MnFe", "space_group": "Fm-3m", "property": "orbital make-up of the electronic states", "method": {"name": "r²SCAN, with Löwdin's projections of the states", "program": "our DFT code", "known_error": "In our tests on 61 crystals, our DFT code and VASP agreed within 0.05 eV on a centre and 1 point on a share nine times in ten, but another choice of orbitals often changes a share by 10 to 60% of itself, and typically moves a centre by 0.1 eV, or by 0.3 for an early metal's d and 0.7 for a metal's p."}, "notes": ["Our DFT code projects the states on free atoms' orbitals, made orthogonal by Löwdin's method, and our own script averages over energy, so counts and shares are approximate.", "A shell's centre is the mean energy of the middle 80% of its filled states, over all its element's atoms, and its marks are the means around their 10% and 90% points. Its count includes its share of the bonds, so a formally empty shell has one too.", "Energies are from the Fermi level, and states are counted down to −12 eV, or −17 for V 3d. A shell may have gaps between its marks, so its centre is a mean and needn't be a level. Weight in a distant band can pull a mark far out, and the centre too.", "Densities of states are of both spins, and are converged to about 5%, except beside narrow peaks and in dips. Those at the Fermi level are averaged over about 0.1 eV, so beside a steep edge they take in its tail.", "The rest of the states lies in shells that aren't named, such as most elements' outer s, or in no orbital, as between the atoms. Most metals' empty p shells aren't projected on, so their neighbours' counts and shares take in part of that weight.", "The remaining notes are on the crystal's structure and ground state.", "r²SCAN puts the magnetic metals Cr, Fe and Co too low in energy beside many of their compounds, so one that has been made can seem unstable, most of all where that element is among its competing phases.", "r²SCAN can give a metal moments that are too large, or that the real one lacks, and can choose the wrong order.", "r²SCAN's large moments on V made several metals' volumes over 5% too large in our tests."], "structure": {"cell": {"a": 5.961}, "sites": [["V", "8c", 0.25, 0.25, 0.25], ["Mn", "4a", 0, 0, 0], ["Fe", "4b", 0.5, 0.5, 0.5]], "relaxed_in": "r²SCAN", "starting_structure": "a calculated one from the Materials Project"}, "values": {"filled_shells": {"V 3d": {"electrons_per_atom": 3.9, "centre_eV": -2.13, "lower_mark_eV": -4.0, "upper_mark_eV": -0.6}, "Mn 3d": {"electrons_per_atom": 5.8, "centre_eV": -2.68, "lower_mark_eV": -4.1, "upper_mark_eV": -1.2}, "Fe 3d": {"electrons_per_atom": 6.7, "centre_eV": -3.25, "lower_mark_eV": -4.4, "upper_mark_eV": -1.5}}, "states_at_the_fermi_level_per_eV_per_atom": 0.4, "mean_states_per_eV_per_atom_in_ranges_from_the_fermi_level": {"−1.5 to 0 eV": 0.85, "−0.3 to 0 eV": 0.54, "0 to 0.3 eV": 0.39, "0 to 1.5 eV": 1.21}, "shares_at_the_fermi_level_percent": {"V 3d": 51, "Mn 3d": 14, "Fe 3d": 11, "the rest": 25}, "states_at_the_fermi_level_per_eV_per_atom_of_its_element": {"V 3d": 0.41, "Mn 3d": 0.22, "Fe 3d": 0.17}}, "ground_state": {"method": "r²SCAN", "program": "our DFT code", "energy_above_hull_meV_per_atom": 15, "magnetic_order": "ferrimagnetic"}, "notes_on_the_results": {"notes": ["Within 1.5 eV of the Fermi level the density of states, per eV and atom and averaged over about 0.1 eV, is highest (1.99) at +1.20 eV. Within 1.5 eV of the Fermi level it is lowest (0.36) at +0.10 eV."]}, "run_times": {"this_property": ["Our DFT code, r²SCAN single point with density of states (4 atoms, 10×10×10 k-mesh, 19×19×19 k-mesh for the density of states, spin-polarised): 34 s on 4 vCPUs (AMD EPYC)."]}}